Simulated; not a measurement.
{"formula": "MgZn2Se3", "space_group": "Cc", "property": "point defect", "of": {"defect": "Al on Zn's site", "site": ["Zn", "4a", 0.0019, 0.4172, 0.0005]}, "method": {"name": "HSE06 supercell at one k-point, with the atoms held where r²SCAN left them after a search in PBEsol, and corrected for its size", "program": "VASP 6.6.1, with our DFT code for the band gap and the permittivities, and pydefect 0.10.1 for the correction"}, "notes": ["Only the nearest neighbours are listed, so longer bonds may be left out.", "The remaining notes are on the crystal's structure and ground state.", "The gap in r²SCAN is typically 20 to 30% too narrow, by our tests."], "caution": "Some of these results are doubtful; see the notes after them.", "structure": {"cell": {"a": 7.051, "b": 12.238, "c": 7.042, "beta": 109.34}, "sites": [["Mg", "4a", 0, 0.0856, 0], ["Zn", "4a", 0.0007, 0.2527, 0.5005], ["Zn", "4a", 0.0019, 0.4172, 0.0005], ["Se", "4a", 0.37, 0.411, 0.1162], ["Se", "4a", 0.3714, 0.2432, 0.629], ["Se", "4a", 0.3861, 0.0824, 0.1296]], "relaxed_in": "r²SCAN", "starting_structure": "a calculated one from the Alexandria database"}, "values": {"host_band_gap_eV": 2.78, "stable_charges": [1, 0], "transition_levels": [{"charges": "+1/0", "above_valence_band_eV": 2.75, "below_conduction_band_eV": 0.03, "kind": "shallow donor"}]}, "ground_state": {"method": "r²SCAN", "program": "our DFT code", "energy_above_hull_meV_per_atom": 13, "magnetic_order": "none"}, "notes_on_the_results": {"notes": ["Charges from +1 to −1 were calculated, in a supercell of 48 atoms whose images lie 10.8 Å apart. There, at one mean-value k-point, away from Γ, VASP relaxed 13 defect structures with PBEsol, and then, with r²SCAN, the best at each charge that the defect held. A relaxation stops, often at its first step in the second functional, once it is predicted to gain under 4 meV more in the first or 8 meV in the second, and that gain is counted. One that runs out of steps may have up to 50 meV left. The size correction (after Kumagai and Oba) uses a static permittivity of 8.4 to 8.5 by axis. Of two sites it is on the one that is lowest at a charge of +1, by 0.00 eV in PBEsol. Its other charges were started only there, and on another site its levels may differ.", "VASP then ran HSE06 on two of the defect's structures and on the perfect cell, with the atoms held. Those are the states that were stable in r²SCAN or might become so, and the hybrid hasn't tested any other charge. The valence-band top is the perfect cell's highest level, moved by r²SCAN's step from its k-point to the true top, and the gap of 2.8 eV is HSE06's by our DFT code.", "As the Fermi level rises through the gap, the defect's charge goes from +1 to 0. (+1/0) is shallow: no deeper state of its electron was found, and a hydrogen-like model with a calculated band mass of 0.17 free-electron masses binds it by roughly 0.032 eV. No negative state was found to be stable in the gap.", "Counting from the valence-band top, the study from r²SCAN's energies, in the same gap, has (+1/0) shallow, about 0.032 eV from the conduction-band bottom by a hydrogen-like model.", "At a charge of +1, it has 4 Se at 2.41 Å, where Zn had 4 Se at 2.46 Å.", "In HSE06 some of the charge is in a band at a charge of 0, so that state is left out.", "These further numbers aren't settled. A state at a charge of 0 isn't counted, since some of the charge is in a band. If it is counted, then by HSE06's own states, at +1 and 0, (+1/0) lies 0.50 eV inside the conduction band. The energy of so spread an electron depends on the cell. At its one k-point, the perfect crystal's lowest empty level lies 0.90 eV above the conduction-band bottom, and the electron gains up to 0.11 eV by exchange with itself.", "A shallow level's depth isn't the hybrid's own, since the model takes its mass and permittivity from the study in r²SCAN. HSE06 often makes so wide a gap too narrow, by a few tenths of an eV or, in the widest, by over 2 eV, so levels may lie further from one edge or both than is given, and one just inside the true gap may be missed."], "on_the_method": {"known_error": "Twenty donors' levels were 0.13 eV from measured ones on average, but the eight deeper than 0.1 eV were 0.3 off and the worst 1.2."}}, "run_times": {"this_property": ["Our DFT code, r²SCAN single point (12 atoms, 36 k-points): 13 s on 4 vCPUs (AMD EPYC).", "Our DFT code, HSE06 single point (12 atoms, 36 k-points): 69 s on 16 vCPUs (AMD EPYC).", "Our DFT code, r²SCAN single point with band energies (12 atoms, 4×4×4 k-mesh, bands at 4 k-points): 18 s on 4 vCPUs (AMD EPYC).", "Our DFT code, r²SCAN DFPT Γ-point phonons, permittivity and Born charges with their ground state (12 atoms, 60 k-points, 5×5×5 k-mesh for the density and further k-points of its own for the field's response): 1.8 min on 16 vCPUs (AMD EPYC).", "pydefect, finite-size charge corrections, 13 runs: 2 to 4 s each on 4 vCPUs (AMD EPYC), summing to 38 s.", "Its runs, timed or not, include those on the perfect crystal, and the semilocal search for the defect's structures."]}}